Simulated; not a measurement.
{"subject": "A step of wet etching: the Si–B bond of SiF₃–BH₃⁻, attacked in water by HF, with 3 further water molecules", "context": "The cluster is a free molecule that stands for one site of boron-doped silicon, with no lattice to hold it. The etchant is met in dilute HF. Clusters and etchants are crossed systematically, so this needn't be a workable etch, and one step's rate isn't a film's etch rate.", "cluster_smiles": "F[Si:1](F)(F)[BH3-:2]", "etchant_smiles": "[FH:3]", "numbered_atoms": "1 is the centre, 2 leaves it, and 3 or an atom like it attacks. Protons on N, O, S and halogens are free to move, so the names are of the starting forms.", "total_charge": -1, "method": {"search": "A learned potential (OrbMol-v2), with a correction for the solvent that we fitted to DFT, searched at random for the complexes, intermediates and saddles, with protons passing directly or by way of the other molecules. It kept only paths on which the named etchant breaks the named bond, though a water may bind the centre too, and which leave the cluster's other bonds whole. So an attack by another of the molecules, on another bond or on a capping group may be faster. Most of that search ran on a quicker network that we taught to copy the potential, which then refined the lowest. All structures are closed shells, so no path by way of radicals, or of the solid's own electrons and holes, was searched.", "structures_and_vibrations": "B3LYP-D4 in PySCF, in a C-PCM continuum of water with SMD's radii (but at least 2 Å for metals), then converged the lowest candidates, followed each saddle downhill to both its ends by relaxations in short steps, and gave the vibrations, by differences of its forces. Its basis is def2-SVP on H to F, and def2-TZVP on heavier atoms without the main groups' f functions, with diffuse functions on N, chalcogens and halogens. Every structure, vibration and energy here is from DFT or beyond. ", "energies": "Final energies are single points by PySCF, in the def2-TZVPD basis with density fitting, in SMD's continuum of water at 25 °C, with SMD18's radii for Br and I and at least 2 Å for each metal. Elements past Kr have def2's scalar-relativistic core potentials, and there is no other relativity, no spin–orbit coupling and no counterpoise correction. The second continuum is C-PCM, with 1.2 times the van der Waals radii (1.32 Å for H, and at least 2.4 Å for metals) and no surface tensions. The values in a vacuum are on the same structures. There most ions with two or more negative charges don't bind their last electrons, which only the basis holds in. CCSD(T) is a composite estimate of its basis limit in a vacuum, with ωB97M-V's solvation energy added: Hartree–Fock in quadruple zeta, MP2's correlation extrapolated from triple and quadruple zeta (both by PySCF), and Psi4's DLPNO-CCSD(T) less its local MP2 in triple zeta, with its normal cut-offs, but for a tight one on pairs and looser ones on triples. The bases are jun-cc-pV(n+d)Z for H, B to F and Al to Cl, cc-pwCVnZ for the d block, and aug-cc-pwCVnZ less its highest diffuse shell for the heavier p block, with core potentials from Cu on. The d block's outer cores and the heavier p block's d shells are correlated, and other cores are frozen. On 14 small reactions of ours, the local approximation was 0.014 eV (0.6% of their mean size) from canonical CCSD(T) on average, and at most 0.04 eV (3%), and bound every complex a little too weakly.", "charges_and_bond_orders": "Charges, Wiberg's bond orders (both in intrinsic atomic orbitals) and frontier levels are ωB97M-V's in SMD. Atoms are numbered by their lines in that point's own structure, and angles are in degrees.", "free_energies": "A free energy adds to each method's energy the zero-point and thermal terms of a rigid rotor and harmonic oscillator, with Grimme's free-rotor entropy for soft modes, at 1 mol/L. Each state is the lowest arrangement that was found for it, with no symmetry number or entropy of conformers, so values are for one bond. Changes of conformer and of hydrogen bonds, the moves of protons away from an intermediate's centre or within the reactants' and products' complexes, and a metal's uptake of water are all taken to be fast.", "barriers_and_rates": "The barrier is the largest rise in free energy along the path, from the separate reactants, their complex, or any intermediate that is reached before that rise's top. B3LYP-D4, with estimated thermal terms, judges which minima off the path are so reached. But where such a minimum seemed deep enough to raise the barrier, and its way in lay within about 30 kJ/mol of that top, ωB97M-V at 25 °C settles it for all methods. Every method's barrier is along the path that is lowest by ωB97M-V, which needn't be its own lowest. Rates are Eyring's, with no tunnelling or recrossing. The continuum is that of pure water at 25 °C at every temperature, which is a rough stand-in for a hot or concentrated bath, and its own entropy is counted in the energy. Bringing molecules together costs a gas's entropy here, so a barrier from the separate reactants probably grows too fast with temperature, by roughly 15 kJ/mol in 100 K, and these rates give no reliable activation energy."}, "known_errors": "These calculations missed their check against measurements, in every method. On 31 measured rates of molecules in water, ωB97M-V's barriers are 13 kJ/mol (17%) off on average, which is over a hundredfold in rate. It orders 49 of 53 clearly different pairs of molecules' rates rightly, but its differences are about as far off as the measured ones are large. Against 19 etch rates of Si, Ge and their compounds, each taken as one site's barrier, it's 27 kJ/mol (30%) off, and orders only 16 of 21 clear pairs rightly, so it doesn't predict selectivities. Its 22 activation energies are 30 kJ/mol (51%) too low on average. No molecule tested an oxidation, fluoride's attack on Si, or any bond of Si or Ge but Si–O, and nothing tested HfO₂, ZrO₂, a low-k film or any III–V compound but AlN. In our own tests, three new searches in place of the one, with an earlier and less thorough way of following them up, moved 102 barriers by 4 kJ/mol (6%) on average, 13 of them by over 10, and by at most 26. Converging and vibrating the structures again in a triple-zeta basis on every atom moved 21 smaller cases' barriers by 1.2 kJ/mol (1.4%) on average, and by at most 4. The forces leave out the grid's response. Adding it, on a finer grid, moved 34 structures' free energies by 0.3 kJ/mol on average (0.4% of a typical barrier), and by at most 3.", "separate_reactants": {"about": "The zero of every level is the cluster alone at 1 mol/L, and the etchant together with its waters at 1 mol/L, each in the continuum.", "cluster": {"centre": "Si2", "centre's_charge": 1.78, "centre's_neighbours": [{"atoms": "Si2–B1", "group": "BH₃, which leaves", "length_ang": 1.953, "bond_order": 1.0, "charge": -0.82}, {"atoms": "Si2–F3", "group": "F", "length_ang": 1.636, "bond_order": 0.61, "charge": -0.6, "hydrogen_bonds_accepted": 0, "angle_from_the_leaving_atom": 117}, {"atoms": "Si2–F4", "group": "F", "length_ang": 1.636, "bond_order": 0.61, "charge": -0.6, "hydrogen_bonds_accepted": 0, "angle_from_the_leaving_atom": 117}, {"atoms": "Si2–F5", "group": "F", "length_ang": 1.636, "bond_order": 0.61, "charge": -0.6, "hydrogen_bonds_accepted": 0, "angle_from_the_leaving_atom": 117}], "highest_filled_eV": -9.76, "lowest_empty_eV": 0.882}, "etchant_with_its_waters": {"molecules": "HF + 3 H₂O", "highest_filled_eV": -11.694}}, "mechanism": "associative: the centre takes a new group, and the bond breaks afterwards", "lowest_path_found": [{"point": "the reactants' complex", "molecules": "BSiH₃F₃⁻ + HF + 3 H₂O", "free_energy_at_25_C_kJ_per_mol": {"ωB97M-V": 31.8, "PBE0-D3(BJ)": 29.4, "r²SCAN-D4": 28.0, "LC-ωPBE-D3(BJ)": 35.1, "CCSD(T)": 33.7, "ωB97M-V in C-PCM": 35.9}, "energy_without_thermal_terms_by_ωB97M-V_kJ_per_mol": -19.9, "centre": "Si2", "centre's_charge": 1.77, "centre's_neighbours": [{"atoms": "Si2–B5", "group": "BH₃, which leaves", "length_ang": 1.953, "bond_order": 1.0, "charge": -0.8}, {"atoms": "Si2–F1", "group": "F", "length_ang": 1.64, "bond_order": 0.6, "charge": -0.58, "hydrogen_bonds_accepted": 1, "angle_from_the_leaving_atom": 118}, {"atoms": "Si2–F3", "group": "F", "length_ang": 1.631, "bond_order": 0.63, "charge": -0.59, "hydrogen_bonds_accepted": 0, "angle_from_the_leaving_atom": 117}, {"atoms": "Si2–F4", "group": "F", "length_ang": 1.642, "bond_order": 0.6, "charge": -0.58, "hydrogen_bonds_accepted": 1, "angle_from_the_leaving_atom": 118}], "imaginary_modes_counted_as_real_per_cm": ["13i"]}, {"point": "saddle 1", "what": "Between the two ends of its descents, Si2–F6 forms and H13 moves from F6 to O8.", "unstable_mode_per_cm": "150i", "that_mode_mostly_changes": ["Si2–F6", "F6–H13"], "free_energy_at_25_C_kJ_per_mol": {"ωB97M-V": 75.4, "PBE0-D3(BJ)": 77.7, "r²SCAN-D4": 70.1, "LC-ωPBE-D3(BJ)": 79.0, "CCSD(T)": 85.3, "ωB97M-V in C-PCM": 85.3}, "energy_without_thermal_terms_by_ωB97M-V_kJ_per_mol": 17.8, "note": "By ωB97M-V, with the thermal terms, it lies under a neighbouring minimum, and so is no barrier from that side.", "centre": "Si2", "centre's_charge": 1.73, "centre's_neighbours": [{"atoms": "Si2–B5", "group": "BH₃, which leaves", "length_ang": 1.987, "bond_order": 0.97, "charge": -0.83}, {"atoms": "Si2–F1", "group": "F", "length_ang": 1.667, "bond_order": 0.57, "charge": -0.59, "hydrogen_bonds_accepted": 1, "angle_from_the_leaving_atom": 124}, {"atoms": "Si2–F3", "group": "F", "length_ang": 1.703, "bond_order": 0.53, "charge": -0.65, "hydrogen_bonds_accepted": 0, "angle_from_the_leaving_atom": 101}, {"atoms": "Si2–F4", "group": "F", "length_ang": 1.648, "bond_order": 0.6, "charge": -0.6, "hydrogen_bonds_accepted": 0, "angle_from_the_leaving_atom": 126}, {"atoms": "Si2–F6", "group": "F", "length_ang": 2.078, "bond_order": 0.27, "charge": -0.63, "hydrogen_bonds_accepted": 1, "angle_from_the_leaving_atom": 93}], "other_changing_bonds": [{"atoms": "F6–H13", "length_ang": 1.32, "bond_order": 0.26}, {"atoms": "O8–H13", "length_ang": 1.078, "bond_order": 0.56}]}, {"point": "intermediate 1", "what": "an adduct", "molecules": "BSiH₃F₄²⁻ + H₃O⁺ + 2 H₂O", "free_energy_at_25_C_kJ_per_mol": {"ωB97M-V": 77.7, "PBE0-D3(BJ)": 80.1, "r²SCAN-D4": 72.5, "LC-ωPBE-D3(BJ)": 80.9, "CCSD(T)": 87.3, "ωB97M-V in C-PCM": 90.1}, "energy_without_thermal_terms_by_ωB97M-V_kJ_per_mol": 16.4, "centre": "Si2", "centre's_charge": 1.73, "centre's_neighbours": [{"atoms": "Si2–B5", "group": "BH₃, which leaves", "length_ang": 1.995, "bond_order": 0.96, "charge": -0.84}, {"atoms": "Si2–F1", "group": "F", "length_ang": 1.659, "bond_order": 0.59, "charge": -0.61, "hydrogen_bonds_accepted": 0, "angle_from_the_leaving_atom": 126}, {"atoms": "Si2–F3", "group": "F", "length_ang": 1.727, "bond_order": 0.5, "charge": -0.66, "hydrogen_bonds_accepted": 0, "angle_from_the_leaving_atom": 98}, {"atoms": "Si2–F4", "group": "F", "length_ang": 1.917, "bond_order": 0.35, "charge": -0.62, "hydrogen_bonds_accepted": 1, "angle_from_the_leaving_atom": 95}, {"atoms": "Si2–F6", "group": "F", "length_ang": 1.682, "bond_order": 0.56, "charge": -0.59, "hydrogen_bonds_accepted": 1, "angle_from_the_leaving_atom": 124}]}, {"point": "saddle 2", "what": "Between the two ends of its descents, H17 moves from O8 to B5.", "unstable_mode_per_cm": "546i", "that_mode_mostly_changes": ["O8–H17", "B5–H17"], "free_energy_at_25_C_kJ_per_mol": {"ωB97M-V": 120.6, "PBE0-D3(BJ)": 120.1, "r²SCAN-D4": 108.9, "LC-ωPBE-D3(BJ)": 118.8, "CCSD(T)": 123.6, "ωB97M-V in C-PCM": 124.9}, "energy_without_thermal_terms_by_ωB97M-V_kJ_per_mol": 73.1, "centre": "Si2", "centre's_charge": 1.77, "centre's_neighbours": [{"atoms": "Si2–B5", "group": "BH₃, which leaves", "length_ang": 1.998, "bond_order": 0.91, "charge": -0.67}, {"atoms": "Si2–F1", "group": "F", "length_ang": 1.683, "bond_order": 0.55, "charge": -0.59, "hydrogen_bonds_accepted": 1, "angle_from_the_leaving_atom": 125}, {"atoms": "Si2–F3", "group": "F", "length_ang": 1.665, "bond_order": 0.58, "charge": -0.61, "hydrogen_bonds_accepted": 0, "angle_from_the_leaving_atom": 124}, {"atoms": "Si2–F4", "group": "F", "length_ang": 1.742, "bond_order": 0.48, "charge": -0.67, "hydrogen_bonds_accepted": 0, "angle_from_the_leaving_atom": 93}, {"atoms": "Si2–F6", "group": "F", "length_ang": 1.747, "bond_order": 0.47, "charge": -0.68, "hydrogen_bonds_accepted": 0, "angle_from_the_leaving_atom": 96}], "other_changing_bonds": [{"atoms": "B5–H17", "length_ang": 1.608, "bond_order": 0.27}, {"atoms": "O8–H17", "length_ang": 1.44, "bond_order": 0.24}], "other_imaginary_modes_counted_as_real_per_cm": ["11i"]}, {"point": "intermediate 2", "what": "an adduct", "molecules": "BSiH₄F₄⁻ + 3 H₂O", "free_energy_at_25_C_kJ_per_mol": {"ωB97M-V": -8.5, "PBE0-D3(BJ)": 0.8, "r²SCAN-D4": -15.1, "LC-ωPBE-D3(BJ)": -7.1, "CCSD(T)": -14.5, "ωB97M-V in C-PCM": -5.5}, "energy_without_thermal_terms_by_ωB97M-V_kJ_per_mol": -70.2, "centre": "Si2", "centre's_charge": 1.98, "centre's_neighbours": [{"atoms": "Si2–B5", "group": "BH₄, which leaves", "length_ang": 2.149, "bond_order": 0.36, "charge": -0.31}, {"atoms": "Si2–F1", "group": "F", "length_ang": 1.648, "bond_order": 0.57, "charge": -0.59, "hydrogen_bonds_accepted": 1, "angle_from_the_leaving_atom": 127}, {"atoms": "Si2–F3", "group": "F", "length_ang": 1.664, "bond_order": 0.54, "charge": -0.62, "hydrogen_bonds_accepted": 0, "angle_from_the_leaving_atom": 88}, {"atoms": "Si2–F4", "group": "F", "length_ang": 1.638, "bond_order": 0.59, "charge": -0.6, "hydrogen_bonds_accepted": 0, "angle_from_the_leaving_atom": 127}, {"atoms": "Si2–F6", "group": "F", "length_ang": 1.686, "bond_order": 0.51, "charge": -0.6, "hydrogen_bonds_accepted": 1, "angle_from_the_leaving_atom": 87}]}, {"point": "saddle 3", "what": "Between the two ends of its descents, Si2–B5 breaks.", "unstable_mode_per_cm": "87i", "that_mode_mostly_changes": ["Si2–B5"], "free_energy_at_25_C_kJ_per_mol": {"ωB97M-V": 18.1, "PBE0-D3(BJ)": 31.6, "r²SCAN-D4": 13.9, "LC-ωPBE-D3(BJ)": 27.6, "CCSD(T)": 11.0, "ωB97M-V in C-PCM": 21.3}, "energy_without_thermal_terms_by_ωB97M-V_kJ_per_mol": -34.6, "centre": "Si2", "centre's_charge": 2.05, "centre's_neighbours": [{"atoms": "Si2–B5", "group": "BH₄, which leaves", "length_ang": 2.547, "bond_order": 0.19, "charge": -0.34}, {"atoms": "Si2–F1", "group": "F", "length_ang": 1.622, "bond_order": 0.62, "charge": -0.58, "hydrogen_bonds_accepted": 0, "angle_from_the_leaving_atom": 81}, {"atoms": "Si2–F3", "group": "F", "length_ang": 1.615, "bond_order": 0.61, "charge": -0.59, "hydrogen_bonds_accepted": 0, "angle_from_the_leaving_atom": 111}, {"atoms": "Si2–F4", "group": "F", "length_ang": 1.663, "bond_order": 0.57, "charge": -0.59, "hydrogen_bonds_accepted": 1, "angle_from_the_leaving_atom": 152}, {"atoms": "Si2–F6", "group": "F", "length_ang": 1.63, "bond_order": 0.6, "charge": -0.57, "hydrogen_bonds_accepted": 1, "angle_from_the_leaving_atom": 80}]}, {"point": "the products' complex", "molecules": "SiH₂OF₄ + BH₄⁻ + 2 H₂O", "free_energy_at_25_C_kJ_per_mol": {"ωB97M-V": -47.4, "PBE0-D3(BJ)": -38.1, "r²SCAN-D4": -59.2, "LC-ωPBE-D3(BJ)": -41.0, "CCSD(T)": -49.1, "ωB97M-V in C-PCM": -43.0}, "energy_without_thermal_terms_by_ωB97M-V_kJ_per_mol": -98.8, "centre": "Si2", "centre's_charge": 2.09, "centre's_neighbours": [{"atoms": "Si2–B5", "group": "BH₄, which leaves", "length_ang": 5.827, "bond_order": 0, "charge": -0.56}, {"atoms": "Si2–F1", "group": "F", "length_ang": 1.672, "bond_order": 0.54, "charge": -0.64, "hydrogen_bonds_accepted": 0}, {"atoms": "Si2–F3", "group": "F", "length_ang": 1.628, "bond_order": 0.61, "charge": -0.6, "hydrogen_bonds_accepted": 0}, {"atoms": "Si2–F4", "group": "F", "length_ang": 1.672, "bond_order": 0.54, "charge": -0.64, "hydrogen_bonds_accepted": 0}, {"atoms": "Si2–F6", "group": "F", "length_ang": 1.628, "bond_order": 0.61, "charge": -0.6, "hydrogen_bonds_accepted": 0}, {"atoms": "Si2–O8", "group": "OH₂", "length_ang": 1.705, "bond_order": 0.59, "charge": -0.74, "hydrogen_bonds_accepted": 0}]}], "barrier": {"at_25_C_kJ_per_mol": {"ωB97M-V": 120.6, "PBE0-D3(BJ)": 120.1, "r²SCAN-D4": 108.9, "LC-ωPBE-D3(BJ)": 118.8, "CCSD(T)": 123.6, "ωB97M-V in C-PCM": 124.9}, "range_over_the_methods_kJ_per_mol": 16.0, "that_range_as_percent_of_ωB97M-V's_barrier": 13, "by_ωB97M-V_it_runs": "from the separate reactants to saddle 2", "its_parts_by_ωB97M-V_kJ_per_mol": {"energy_in_a_vacuum": 99.8, "the_continuum": -26.7, "zero_point_energy": 1.8, "thermal_enthalpy": 2.2, "minus_T_times_entropy": 43.5}, "the_same_rise_by_the_structures'_B3LYP-D4_kJ_per_mol": 119.8}, "rates": [{"celsius": 25, "barrier_by_ωB97M-V_kJ_per_mol": 120.6, "log10_of_the_rate_per_second_with_1_mol_per_L_of_etchant": {"ωB97M-V": -8.3, "PBE0-D3(BJ)": -8.2, "r²SCAN-D4": -6.3, "LC-ωPBE-D3(BJ)": -8.0, "CCSD(T)": -8.9, "ωB97M-V in C-PCM": -9.1}, "log10_of_the_dilute_rate_constant_from_the_separate_reactants_by_ωB97M-V_L_per_mol_s": -8.3}, {"celsius": 80, "barrier_by_ωB97M-V_kJ_per_mol": 129.4, "log10_of_the_rate_per_second_with_1_mol_per_L_of_etchant": {"ωB97M-V": -6.3, "PBE0-D3(BJ)": -6.2, "r²SCAN-D4": -4.5, "LC-ωPBE-D3(BJ)": -6.0, "CCSD(T)": -6.7, "ωB97M-V in C-PCM": -6.9}}], "net_reaction": {"about": "That bond's reaction with the neutral reagent, between separate molecules in the continuum with no explicit water, each at 1 mol/L but for water, which is pure. Against eight measured equilibria, ωB97M-V's net reactions are 28 kJ/mol (109%) too favourable for the four in which HF replaces a borate's OH, and 6 (47%) off on average for the rest. Against the NBS tables (Wagman et al., J. Phys. Chem. Ref. Data 11, Suppl. 2, 1982), ωB97M-V in SMD hydrates a lone HF 14 kJ/mol (43%) too weakly, and a water 4 kJ/mol (16%) too strongly, which by itself makes the side with HF too high.", "smiles": "F + [BH3-][Si](F)(F)F >> F[Si](F)(F)F + [BH4-]", "free_energy_at_25_C_kJ_per_mol": {"ωB97M-V": -61.2, "PBE0-D3(BJ)": -50.5, "r²SCAN-D4": -69.9, "LC-ωPBE-D3(BJ)": -51.6, "CCSD(T)": -68.9, "ωB97M-V in C-PCM": -55.0}, "energy_without_thermal_terms_by_ωB97M-V_kJ_per_mol": -56.2}, "other_saddles_or_held_points": {"about": "These are the structures' own B3LYP-D4 energies, with no thermal terms, above the reactants' complex. None is on the paths above.", "list": [{"between": ["the reactants' complex", "intermediate 2"], "is_a_saddle": true, "energy_kJ_per_mol": 93.8, "changing_bonds_ang": ["Si–F 1.78", "B–H 1.65", "O–H 1.39"]}]}, "starts_in_the_search": 8393, "series": ["SiF₃ bound to a dopant, in which what changes is the group that leaves", "SiF₃–BH₃⁻ with each etchant"], "structures_ang": {"the separate cluster": ["B -0.414 -0.842 -0.609", "Si 0.307 0.628 0.454", "F 0.522 0.365 2.055", "F 1.786 1.196 0.044", "F -0.547 2.022 0.493", "H 0.367 -1.788 -0.513", "H -0.500 -0.452 -1.773", "H -1.520 -1.128 -0.151"], "the reactants' complex": ["F 0.678 -1.522 1.012", "Si 1.874 -0.491 0.566", "F 3.051 -0.945 1.599", "F 1.356 0.886 1.298", "B 2.348 -0.400 -1.326", "F -2.781 0.642 1.907", "O -1.217 1.991 0.657", "O -1.288 0.489 -1.568", "O -2.102 -1.500 0.201", "H 3.315 0.353 -1.414", "H 2.634 -1.542 -1.678", "H 1.397 0.037 -1.971", "H -2.114 1.240 1.406", "H -1.215 1.532 -0.232", "H -0.326 1.824 1.013", "H -1.597 -0.298 -1.056", "H -0.363 0.285 -1.800", "H -1.209 -1.716 0.521", "H -2.443 -0.868 0.865"], "saddle 1": ["F -0.561 -0.103 -1.994", "Si -1.645 0.588 -0.932", "F -1.936 1.854 -2.033", "F -3.124 -0.078 -1.226", "B -1.119 1.619 0.684", "F -1.373 -1.234 0.030", "O 1.411 0.290 2.203", "O 0.866 -1.762 0.705", "O 1.941 -1.265 -1.622", "H -1.182 0.965 1.723", "H -1.839 2.618 0.759", "H 0.044 1.986 0.474", "H -0.153 -1.542 0.428", "H 0.689 0.860 1.853", "H 2.232 0.736 1.942", "H 1.386 -1.650 -0.156", "H 1.154 -1.000 1.314", "H 2.087 -2.034 -2.195", "H 1.123 -0.846 -1.955"], "intermediate 1": ["F -0.083 1.491 -3.038", "Si -0.482 1.194 -1.456", "F -1.869 2.209 -1.628", "F 0.867 -0.160 -1.593", "B 0.316 2.066 0.150", "F -1.522 -0.126 -1.390", "O -1.472 -2.395 0.178", "O 1.317 -0.183 2.234", "O 1.036 -1.790 0.249", "H -0.363 1.683 1.114", "H 0.201 3.291 0.058", "H 1.497 1.760 0.326", "H 1.022 -1.117 -0.538", "H -1.704 -3.201 -0.311", "H -1.679 -1.653 -0.427", "H 0.661 -0.336 2.933", "H 1.012 0.630 1.769", "H 0.081 -2.148 0.281", "H 1.162 -1.216 1.091"], "saddle 2": ["F -0.987 -0.339 2.165", "Si -0.376 1.160 1.704", "F -0.204 2.170 3.016", "F -2.026 1.709 1.586", "B 0.049 1.692 -0.174", "F 1.210 0.530 2.076", "O 0.330 -2.499 1.068", "O 1.093 -0.924 -1.026", "O -0.970 -1.094 -2.805", "H 0.349 2.878 -0.215", "H -0.777 1.412 -1.024", "H 1.250 1.345 -0.563", "H 0.853 -1.517 -0.266", "H -0.117 -1.812 1.603", "H -1.396 -0.230 -2.677", "H 0.375 -1.047 -1.697", "H 0.967 0.459 -0.645", "H 1.077 -2.793 1.611", "H -0.701 -1.096 -3.737"], "intermediate 2": ["F 0.361 1.337 -0.947", "Si 1.107 0.570 0.306", "F 2.569 0.564 -0.489", "F 0.884 -1.034 0.055", "B 2.114 1.502 1.960", "F -0.298 0.659 1.234", "O -1.988 -2.133 -1.725", "O -0.757 -0.114 -3.198", "O -2.602 -0.750 0.572", "H 3.296 1.732 1.879", "H 1.495 1.787 2.957", "H 1.557 2.107 0.999", "H 1.970 0.257 1.787", "H -2.197 -1.686 -0.868", "H -1.339 -2.816 -1.499", "H -0.356 0.442 -2.510", "H -1.185 -0.845 -2.694", "H -1.805 -0.261 0.856", "H -2.828 -1.317 1.325"], "saddle 3": ["F 2.746 1.181 0.639", "Si 1.257 0.602 0.360", "F 0.864 0.822 -1.191", "F 1.864 -0.937 0.196", "B 0.653 2.639 1.764", "F -0.032 0.016 1.168", "O -2.665 0.172 -0.224", "O 0.218 -3.016 -0.753", "O -1.607 -1.508 -2.172", "H -0.541 2.825 1.921", "H 1.336 3.631 1.573", "H 1.134 1.873 2.583", "H 0.659 2.110 0.573", "H -2.312 -0.427 -0.923", "H -1.944 0.222 0.423", "H 0.735 -3.629 -1.298", "H 0.868 -2.374 -0.411", "H -0.958 -2.087 -1.702", "H -2.273 -2.116 -2.526"], "the products' complex": ["F -2.470 0.364 2.157", "Si -2.833 0.334 0.524", "F -3.841 -0.925 0.744", "F -3.090 0.287 -1.128", "B 2.887 0.040 -0.547", "F -3.479 1.825 0.611", "O -0.013 -0.136 -1.988", "O -1.171 0.105 0.216", "O 0.714 0.009 1.859", "H 2.167 1.037 -0.428", "H 2.847 -0.645 0.488", "H 2.492 -0.663 -1.492", "H 4.055 0.381 -0.762", "H -0.231 -0.967 -2.440", "H 0.941 -0.213 -1.742", "H -0.747 -0.005 -0.738", "H -0.427 0.054 0.955", "H 0.688 -0.778 2.427", "H 1.511 -0.106 1.286"]}, "run_times": ["search by a learned potential (OrbMol-v2) plus a model of solvation, 2 runs (11 to 19 atoms): 238 to 964 s each on 16 vCPUs (AMD EPYC, Intel Xeon).", "convergence of saddles, with the descents to their ends, by B3LYP-D4 in C-PCM water, in PySCF, 4 runs (19 atoms): 300 to 679 s each on 8 vCPUs (AMD EPYC).", "relaxation of the lowest candidates by B3LYP-D4 in C-PCM water, in PySCF, 4 runs (19 atoms): 251 to 502 s each on 8 vCPUs (AMD EPYC).", "vibrations by B3LYP-D4 in C-PCM water, in PySCF, 7 runs (19 atoms): 216 to 479 s each on 16 vCPUs (AMD EPYC, Intel Xeon).", "def2-TZVPD single points in PySCF, in four functionals in SMD water, and in ωB97M-V also in C-PCM and a vacuum, 13 runs (2 to 19 atoms): 11 to 436 s each on 4 vCPUs (AMD EPYC, Intel Xeon).", "search by a learned potential (OrbMol-v2) plus a model of solvation, 4 runs (2 to 8 atoms): 11 to 31 s each on 4 vCPUs (AMD EPYC, Intel Xeon).", "relaxation of the lowest candidates by B3LYP-D4 in C-PCM water, in PySCF, 5 runs (2 to 11 atoms): 12 to 117 s each on 4 vCPUs (AMD EPYC, Intel Xeon).", "vibrations by B3LYP-D4 in C-PCM water, in PySCF, 5 runs (2 to 11 atoms): 7 to 113 s each on 4 vCPUs (AMD EPYC)."]}